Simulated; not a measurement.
{"subject": "Diffusion of one W adatom on Cu(100) with Ta in a quarter of its top layer", "series": ["Adatoms on Cu(100) with Ta in a quarter of its top layer, in which the adatom changes", "W adatoms on Cu(100), with a solute in a quarter of its top layer, in which the solute changes"], "substrate": "The cell has Cu₇₆Ta₄ and one adatom, in 10.07 × 10.07 Å at 90°, and is 22.6 Å high. It was cut from the fcc crystal (a = 3.561 Å in r²SCAN+rVV10), with close-packed rows along x, and its lowest 32 atoms are held. The added element's arrangement is a chosen model, p(2×2), and wasn't compared with others, such as mixed, clustered or misfitted ones. The clean slab was relaxed in each semilocal method, also from one random shake, which found nothing lower by over 0.02 eV. The lowest site's slab was also relaxed without its adatom. It ended under that clean slab, by 0.49 eV in r²SCAN+rVV10 (with atoms moved by up to 1.3 Å), 0.59 eV in PBEsol (with atoms moved by up to 1.3 Å) and 0.65 eV in RPBE (with atoms moved by up to 1.4 Å). So there adsorption energies count from that reconstructed layer, which this cell's size may select, and whose arrangement the site may or may not share. The clean surface's other values, the changes from it and the names of places are of the first structure. No other reconstruction was tried, whatever the real face does.", "method": {"r²SCAN+rVV10": "Plane-wave PAW in the DFT code, with a cutoff of 450 eV (the middle of a smooth one), 3 × 3 k-points centred on Γ, Gaussian smearing of 0.15 eV extrapolated to zero, and a dipole correction. Spin is collinear, with a free moment. Each site and saddle is converged to 0.03 eV/Å on DFT's own forces, and each saddle's DFT curvature along its path is negative or nearly zero, unless a doubt says otherwise. Forces had an SCF tolerance of 1e-6 eV an atom, which is looser than the default. Each energy had the default, and the program's search for lower electronic states.", "PBEsol": "Converged in the same way at its own lattice constant (+0.1%), with a cutoff of 420 eV. r²SCAN+rVV10's points didn't give its barriers, so it had a search of its own, from those paths.", "RPBE": "Converged in the same way at its own lattice constant (+3.2%), with a cutoff of 420 eV. r²SCAN+rVV10's points didn't give its barriers, so it had a search of its own, from those paths.", "search": "The learned potential PET-MAD-S v1.6.0 and then PET-OMAD-S v1.0.0, corrected to this case's 106 r²SCAN+rVV10 points, proposed the structures. From 9 unlike places it found 5 sites and traced 24 paths between sites, and 6 exchanges with one surface atom, of which DFT followed the lowest if it came within about 0.6 eV of the hops. Every energy here is DFT's, but which sites a saddle joins, and the stability of each point in other directions, rest on that corrected potential.", "left_out": "The energies have no zero-point or thermal part, and no spin–orbit coupling. The cell is neutral, and the surface has no defects but those named."}, "known_errors": ["No measurement on a strained, capped, alloyed or partly covered metal was compared. Against 87 measured barriers on flat faces, mostly of metals, r²SCAN+rVV10's median error is 26% (0.08 eV), more often too high than too low, which misses our mark of 20%. Between cases that share an adatom or a substrate and differ by over 0.1 eV, it has the right order in 169 of 186 pairs, with a mean error of 47% of the mean difference. The measurements have errors too, and those of different laboratories sometimes differ severalfold. On the 67 that all three have, the median errors are 25% in r²SCAN+rVV10, 26% in PBEsol and 19% in RPBE.", "Against 26 measured adsorption energies of metal atoms, nearly all on metals, r²SCAN+rVV10's median error is 26% (0.53 eV; always guessing the measured median gives 15%), and it binds too strongly in 21. That misses our mark of 10%.", "A harder search from other starts, begun on another potential, was made for 24 random cases of this sort. It changed none of 31 barriers by over 0.03 eV, and 2 more had a value in only one of the searches. Rearranged structures are only met by chance, and it met one over 0.1 eV below the usual search's lowest in 1 of those cases. In one its lowest site was 1.6 eV (20%) higher.", "In 15 random cases on flat metals, two more layers with a finer k-mesh and more vacuum changed barriers by a mean of 0.01 eV (2% of their mean size) and at most 0.03 eV, and adsorption energies by a mean of 0.04 eV (1% or less of their mean size) and at most 0.14 eV. In 1 case the larger cell gave no barrier. In one more the two cells' lowest sites were unlike structures, 2.8 eV apart.", "In 11 random cases on flat metals, a wider cell changed barriers by a mean of 0.01 eV (3% of their mean size) and at most 0.07 eV, and adsorption energies by a mean of 0.04 eV (1% of their mean size) and at most 0.11 eV. In one more the two cells' lowest sites were unlike structures, 1.1 eV apart."], "meanings": "An adsorption energy is from the clean slab and the free atom, and is negative where the atom binds. A barrier for hopping is the highest saddle on the lowest route that was found from the adatom's lowest site to a copy of it, less that site's energy. A structure counts as rearranged, and not as a site, if an atom of the slab has left its place, or if the adatom lies over 2 Å below where it would touch the slab from above (by covalent radii). In an exchange the adatom takes a surface atom's place, and that atom becomes the adatom. Its barrier also counts from the lowest site.", "doubts": ["Some of these results are doubtful; see the notes after them."], "energies_eV": {"barrier for exchange with a surface atom": {"r²SCAN+rVV10": 0.152, "PBEsol": 0.148, "RPBE": 0.098}, "adsorption energy": {"r²SCAN+rVV10": -5.48, "PBEsol": -6.325, "RPBE": -5.097}, "energy after an exchange, from the adatom's lowest site": {"r²SCAN+rVV10": -1.452}, "adsorption energy in the rearranged structure": {"r²SCAN+rVV10": -7.109}}, "not_found": ["The barrier for hopping in the easiest direction isn't given in PBEsol, as PBEsol's lowest route slides a whole endless row of the surface, which only so small a cell allows. That route's top lies 0.58 eV above the site.", "The barrier for hopping in the easiest direction isn't given in RPBE, as RPBE's lowest route slides a whole endless row of the surface, which only so small a cell allows. That route's top lies 1.04 eV above the site.", "The barrier for hopping in the easiest direction isn't given in r²SCAN+rVV10, as a structure that it uses has a whole endless row of the surface slid along, which only so small a cell allows."], "agreement_between_methods": ["The adsorption energy spans 1.228 eV among these 3 methods, or 22% of their mean size.", "They agree on the sign of each energy that more than one of them gives."], "routes_in_r²SCAN+rVV10": {"barrier for exchange with a surface atom": "On the corrected potential the Cu atom that is pushed out ends 4.4 Å from where the adatom was."}, "sites_and_saddles_in_r²SCAN+rVV10": {"lowest site": {"nearest_neighbours_A": "1 Ta at 2.35, 1 Cu at 2.39, 1 Cu at 2.43, 1 Cu at 2.45", "height_over_the_clean_slab's_outermost_atom_A": 1.19, "most_displaced_atom_of_the_slab": "Cu, by 1.32 Å, with its neighbours 1 Cu at 2.45, 1 Cu at 2.49, 1 Cu at 2.50, 1 Cu at 2.51, 1 Cu at 2.65, 1 Cu at 2.69, 1 Ta at 2.71, 1 Ta at 2.74 Å", "adatom's_Bader_charge_e": 0.05, "adatom's_Hirshfeld_moment_muB": 0.0, "atoms_around_the_adatom_A": "W 0.00 0.00 0.00; Ta 1.56 1.37 -1.10; Cu -1.08 1.62 -1.38; Cu 1.49 -1.40 -1.33; Cu -1.19 -1.72 -1.29; Cu 0.19 -0.04 -3.00; Cu -2.27 -0.06 -3.11; Cu 0.27 3.77 -1.07; Ta -3.53 1.35 -1.24; Cu 0.25 2.48 -3.25; Cu -3.61 -1.31 -1.44; Cu 0.20 -2.61 -3.16; Cu 2.73 -0.03 -3.14"}, "saddle of the hop, whose barrier isn't given": {"energy_over_the_lowest_site_eV": 0.573, "nearest_neighbours_A": "1 Ta at 2.34, 1 Cu at 2.41, 1 Cu at 2.43, 1 Cu at 2.47", "height_over_the_clean_slab's_outermost_atom_A": 1.26, "most_displaced_atom_of_the_slab": "Cu, by 0.79 Å", "adatom's_Bader_charge_e": 0.05, "adatom's_Hirshfeld_moment_muB": 0.0, "adatom's_rough_share_of_the_motion_along_the_path": 0.01, "atoms_around_the_adatom_A": "W 0.00 0.00 0.00; Ta 1.46 1.41 -1.16; Cu -1.27 1.45 -1.44; Cu 1.50 -1.33 -1.36; Cu -1.44 -1.43 -1.40; Cu 0.02 0.01 -3.07; Cu 3.84 -0.50 -1.17; Cu -0.03 -2.49 -3.21; Cu 0.48 3.85 -1.23; Cu -2.53 -0.01 -3.22; Cu 2.54 0.12 -3.24; Ta -3.75 1.20 -1.27; Cu -0.06 2.55 -3.26"}, "saddle of the exchange": {"energy_over_the_lowest_site_eV": 0.152, "nearest_neighbours_A": "1 Cu at 2.37, 1 Ta at 2.38, 1 Cu at 2.39, 1 Cu at 2.41", "height_over_the_clean_slab's_outermost_atom_A": 0.7, "most_displaced_atom_of_the_slab": "Cu, by 1.41 Å, with its neighbours 1 Cu at 2.42, 1 Cu at 2.43, 1 Cu at 2.45, 1 Cu at 2.50, 1 Cu at 2.51, 1 Ta at 2.62, 1 Ta at 2.63, 1 Cu at 2.73 Å", "adatom's_Bader_charge_e": 0.1, "adatom's_Hirshfeld_moment_muB": 0.56, "cell's_moment_muB": 0.6, "adatom's_rough_share_of_the_motion_along_the_path": 0.42, "atoms_around_the_adatom_A": "W 0.00 0.00 0.00; Cu -0.88 1.98 -0.97; Ta 1.72 1.54 -0.58; Cu 1.88 -1.19 -0.88; Cu -1.33 -1.98 -0.38; Cu 0.47 0.22 -2.59; Cu -1.98 0.20 -2.55; Cu 0.36 -2.32 -2.54; Cu -3.41 -1.02 -0.92; Ta -3.33 1.61 -0.75; Cu 0.48 2.73 -2.79; Cu 2.99 0.22 -2.66; Cu 0.53 3.96 -0.59; Cu -2.10 -2.35 -2.69; Ta 1.68 -3.74 -0.73"}, "end of the exchange": {"energy_over_the_lowest_site_eV": -1.452, "nearest_neighbours_A": "2 Cu at 2.48, 1 Cu at 2.51, 1 Cu at 2.52, 1 Ta at 2.52, 1 Ta at 2.57", "height_over_the_clean_slab's_outermost_atom_A": -0.09, "most_displaced_atom_of_the_slab": "Cu, by 3.10 Å, with its neighbours 1 Cu at 2.36, 1 W at 2.48, 1 Cu at 2.49, 1 Ta at 2.77 Å", "place": "in the place of the atom that it pushed out", "adatom's_Bader_charge_e": 0.17, "adatom's_Hirshfeld_moment_muB": 0.0, "atoms_around_the_adatom_A": "W 0.00 0.00 0.00; Cu 1.17 -1.36 1.72; Cu 0.40 1.22 -2.12; Cu 0.40 -1.36 -2.07; Cu -2.50 -0.04 0.28; Ta -0.92 2.34 0.14; Ta -0.89 -2.40 0.18; Cu 2.72 -0.04 0.28; Cu 1.59 2.26 -0.17; Cu 1.62 -2.59 -0.25; Cu -2.09 1.18 -1.91; Cu -2.08 -1.28 -1.90; Cu 2.90 1.14 -1.96; Cu 2.91 -1.31 -1.96; Cu -0.89 -0.07 -3.77; Cu 1.66 -0.08 -3.78; Cu 0.36 3.69 -1.88; Cu -3.47 2.32 -0.16; Cu -3.45 -2.39 -0.14"}, "other site 1": {"energy_over_the_lowest_site_eV": 0.0, "nearest_neighbours_A": "1 Ta at 2.35, 1 Cu at 2.39, 1 Cu at 2.44, 1 Cu at 2.45", "height_over_the_clean_slab's_outermost_atom_A": 1.19, "most_displaced_atom_of_the_slab": "Cu, by 1.40 Å, with its neighbours 1 Cu at 2.46, 1 Cu at 2.49, 1 Cu at 2.53, 1 Cu at 2.55, 1 Cu at 2.61, 1 Ta at 2.68, 1 Ta at 2.73, 1 Cu at 2.75 Å", "adatom's_Bader_charge_e": 0.05, "adatom's_Hirshfeld_moment_muB": 0.0, "atoms_around_the_adatom_A": "W 0.00 0.00 0.00; Ta 1.36 1.56 -1.11; Cu 1.62 -1.09 -1.39; Cu -1.40 1.48 -1.33; Cu -1.71 -1.19 -1.30; Cu -0.05 0.18 -3.01; Cu -0.06 -2.28 -3.11; Cu 3.76 0.26 -1.07; Ta 1.35 -3.53 -1.25; Cu 2.47 0.24 -3.25; Cu -1.31 -3.62 -1.45; Cu -2.62 0.20 -3.17; Cu -0.04 2.73 -3.14"}, "rearranged structure": {"energy_over_the_lowest_site_eV": -1.629, "nearest_neighbours_A": "1 Cu at 2.38, 1 Ta at 2.47, 1 Ta at 2.48, 1 Cu at 2.59, 1 Cu at 2.60", "height_over_the_clean_slab's_outermost_atom_A": -0.1, "most_displaced_atom_of_the_slab": "Cu, by 2.49 Å, with its neighbours 1 W at 2.38, 1 Cu at 2.43, 1 Cu at 2.49 Å", "adatom's_Bader_charge_e": 0.05, "adatom's_Hirshfeld_moment_muB": 0.0, "atoms_around_the_adatom_A": "W 0.00 0.00 0.00; Cu -0.13 1.41 1.91; Ta 2.44 0.33 0.14; Ta -2.45 0.34 0.15; Cu 1.25 -1.18 -1.94; Cu -1.28 -1.17 -1.93; Cu -0.03 -2.64 -0.04; Cu 1.24 1.36 -1.95; Cu -1.26 1.36 -1.94; Cu 1.23 2.68 0.25; Cu -1.30 2.71 0.22; Cu 2.41 -2.34 -0.13; Cu -2.47 -2.34 -0.13; Cu -0.01 0.08 -3.72"}}, "in_the_other_searches": {"PBEsol": {"lowest site": {"nearest_neighbours_A": "1 Ta at 2.35, 1 Cu at 2.39, 1 Cu at 2.43, 1 Cu at 2.45", "size_of_the_adatom's_moment_muB": 0.0}, "saddle of the easiest hop": {"nearest_neighbours_A": "1 Ta at 2.34, 1 Cu at 2.41, 1 Cu at 2.42, 1 Cu at 2.46", "size_of_the_adatom's_moment_muB": 0.0}}, "RPBE": {"lowest site": {"nearest_neighbours_A": "1 Ta at 2.37, 1 Cu at 2.45, 1 Cu at 2.48", "size_of_the_adatom's_moment_muB": 0.0}, "saddle of the easiest hop": {"nearest_neighbours_A": "1 Cu at 2.45, 2 Ta at 2.55, 1 Cu at 2.66, 1 Cu at 2.67", "size_of_the_adatom's_moment_muB": 0.0}}}, "clean_surface": {"work_function_eV": {"r²SCAN+rVV10": 4.32, "PBEsol": 4.33, "RPBE": 4.11}, "top_layer's_d_band_centre_from_the_Fermi_level_eV": {"r²SCAN+rVV10": {"Cu": -2.8, "Ta": 0.01}}}, "free_atom": {"moment_muB": {"r²SCAN+rVV10": 6.0, "PBEsol": 6.0, "RPBE": 6.0}, "note": "Each is that method's lowest state, while the real atom has 4 unpaired electrons (by ASE's table)."}, "notes_on_the_results": {"doubts": ["r²SCAN+rVV10 converged on a lower minimum than the one given, which the search's last paths don't include, so it may have missed a lower site.", "PBEsol converged on a lower minimum than the one given, which the search's last paths don't include, so it may have missed a lower site.", "RPBE converged on a lower minimum than the one given, which the search's last paths don't include, so it may have missed a lower site.", "The search met a structure in which the atom has gone beneath the surface, or displaced or reacted with its atoms, and which is 1.63 eV lower in r²SCAN+rVV10, 1.64 eV lower in PBEsol and 1.60 eV lower in RPBE. So any barriers are those of a metastable adatom, and the barrier to that structure, which wasn't calculated, may be lower.", "In r²SCAN+rVV10, PBEsol and RPBE a path between sites that is lower than the hop leads down into a rearranged structure, on the corrected potential. It wasn't counted as a hop, so the atom may well sink or react before it hops, and no rates are given.", "At the saddle of the hop an atom far from the adatom has moved by 0.8 Å, so its energy probably depends on the cell's size."]}, "run_times": ["r²SCAN+rVV10 relaxation of a bulk metal in the DFT code (1 atoms): 8 s on 8 vCPUs (AMD EPYC).", "r²SCAN+rVV10 relaxation of a clean slab (80 atoms): 765 s on 16 vCPUs (AMD EPYC).", "search for sites and paths on the learned potential PET-MAD-S v1.6.0 (81 atoms): 2,300 s on 8 vCPUs (Intel Xeon).", "r²SCAN+rVV10 single points that steer the search in the DFT code, 19 runs (81 atoms): 14 to 32 s each on one H100.", "search for sites and paths on the learned potential PET-OMAD-S v1.0.0, corrected to the DFT points so far, 19 runs (81 atoms): 602 to 2,935 s each on 16 vCPUs (AMD EPYC, Intel Xeon).", "search for sites and paths on the learned potential PET-OMAD-S v1.0.0, corrected to the DFT points so far, 8 runs (81 atoms): 765 to 1,525 s each on 8 vCPUs (AMD EPYC, Intel Xeon).", "r²SCAN+rVV10 points that settle a minimum, and its search for lower states, in the DFT code, 7 runs (81 atoms): 42 to 99 s each on one H100.", "r²SCAN+rVV10 points that settle a saddle, and its search for lower states, in the DFT code, 10 runs (81 atoms): 47 to 85 s each on one H100.", "r²SCAN+rVV10 single point of a clean slab, with the search for lower states, in the DFT code (80 atoms): 1,101 s on 16 vCPUs (AMD EPYC).", "r²SCAN+rVV10 states of a free atom in the DFT code (1 atoms): 31 s on 8 vCPUs (AMD EPYC).", "PBEsol relaxation of a bulk metal in the DFT code (1 atoms): 7 s on 8 vCPUs (AMD EPYC).", "PBEsol relaxation of a clean slab, 2 runs (80 atoms): 25 to 450 s each on 16 vCPUs (AMD EPYC, Intel Xeon).", "PBEsol single point of a clean slab, with the search for lower states, in the DFT code (80 atoms): 1,027 s on 16 vCPUs (Intel Xeon).", "PBEsol states of a free atom in the DFT code (1 atoms): 13 s on 8 vCPUs (AMD EPYC).", "PBEsol points that settle a minimum, and its search for lower states, in the DFT code, 10 runs (81 atoms): 33 to 69 s each on one H100.", "PBEsol points that settle a saddle, and its search for lower states, in the DFT code, 11 runs (81 atoms): 27 to 52 s each on one H100.", "PBEsol single points that steer the search in the DFT code, 7 runs (81 atoms): 9 to 19 s each on one H100.", "RPBE relaxation of a bulk metal in the DFT code (1 atoms): 6 s on 8 vCPUs (AMD EPYC).", "RPBE relaxation of a clean slab, 2 runs (80 atoms): 32 to 653 s each on 16 vCPUs (Intel Xeon).", "RPBE single point of a clean slab, with the search for lower states, in the DFT code (80 atoms): 450 s on 16 vCPUs (Intel Xeon).", "RPBE states of a free atom in the DFT code (1 atoms): 13 s on 8 vCPUs (AMD EPYC).", "RPBE points that settle a minimum, and its search for lower states, in the DFT code, 7 runs (81 atoms): 38 to 96 s each on one H100.", "RPBE points that settle a saddle, and its search for lower states, in the DFT code, 9 runs (81 atoms): 27 to 129 s each on one H100.", "RPBE single points that steer the search in the DFT code, 8 runs (81 atoms): 12 to 29 s each on one H100.", "r²SCAN+rVV10 relaxation of a clean slab (80 atoms): 18 s on one H100.", "r²SCAN+rVV10 single point of a clean slab, with the search for lower states, in the DFT code (80 atoms): 40 s on one H100.", "PBEsol relaxation of a clean slab (80 atoms): 14 s on one H100.", "PBEsol single point of a clean slab, with the search for lower states, in the DFT code (80 atoms): 27 s on one H100.", "RPBE relaxation of a clean slab (80 atoms): 11 s on one H100.", "RPBE single point of a clean slab, with the search for lower states, in the DFT code (80 atoms): 29 s on one H100."]}